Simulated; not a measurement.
{"formula": "Na2Pt(SeO3)2", "space_group": "C2/m", "property": "spin–orbit splittings at the band edges", "method": {"name": "r²SCAN with spin–orbit coupling", "program": "dft", "known_error": "In our tests on 11 semiconductors with no atom heavier than tellurium, r²SCAN's split-off energies were typically 5% under the measured ones (in Carrier and Wei, arXiv:cond-mat/0403409), while its gaps are usually too narrow, and its spin splittings have had only one test against measurement (Sakano et al., arXiv:1205.3005)."}, "notes": ["The bands, and so the gap, were made self-consistent with spin–orbit coupling, with no atom moved.", "The crystal has an inversion, which with time reversal keeps every level twofold, so no band's spins are split.", "Coordinates of k are in the reciprocal axes of the conventional cell.", "The remaining notes are on the crystal's structure and ground state.", "In our tests on compounds of Rh, Ir, Pd, Pt or Au with oxygen or a halogen, the gap in r²SCAN was typically 30 to 50% narrower than HSE06's, which may itself be too wide.", "With spin–orbit coupling a gap in r²SCAN is usually too narrow, so it needn't be nearer the real one than the gap without."], "values": {"r²SCAN_gap_without_the_coupling_eV": 2.14, "r²SCAN_gap_with_the_coupling_eV": 2.03, "valence_top_at": "near k = (0.5, 0.5, −0.08)", "conduction_bottom_at": "near k = (0, 0.42, 0.5)", "valence_spin_splitting_meV": 0, "valence_spin_splitting_coefficient_α_eV_Å": 0, "conduction_spin_splitting_meV": 0, "conduction_spin_splitting_coefficient_α_eV_Å": 0}, "structure": {"cell": {"a": 11.236, "b": 5.349, "c": 6.766, "beta": 121.18}, "sites": [["Na", "4i", 0.3559, 0, 0.2141], ["Pt", "2a", 0, 0, 0], ["Se", "4i", 0.2986, 0, 0.6987], ["O", "4i", 0.4078, 0, 0.6045], ["O", "8j", 0.1544, 0.2542, 0.1045]], "relaxed_in": "r²SCAN", "starting_structure": "a calculated one from the Alexandria database"}, "ground_state": {"method": "r²SCAN", "program": "dft", "energy_above_hull_meV_per_atom": 34, "magnetic_order": "none"}, "notes_on_the_results": {"notes": ["Without the coupling, neither edge is a threefold level that lies clear of the other bands, so no split-off energy is given."]}, "run_times": {"this_property": ["r²SCAN+SOC single point with band energies (11 atoms, 60 k-points, with a search for the band edges over many further k-points): 18 s on 16 vCPUs (Intel Xeon)."]}}